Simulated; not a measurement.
{"series": "A free film of monoclinic (P2₁/c) ZrO2 with (111) faces, 5 layers of cations thick, at its crystal's own lattice, with n × (HF taken up) on each face of the cell", "what_changes": "the number n", "about": "These values are gathered from the members' own records, and the series may have further members that aren't given here. A pair of members is compared in the methods that have both. The methods disagree on it if two put it in opposite orders, each by more than any stated margin, and it's otherwise too close to tell if one is within that margin. Signs are counted likewise. A percentage is null where the mean size is within the margin. Agreement between methods doesn't show that they're right.", "quantities": [{"quantity": "the mean surface energy of its two faces, against free HF at 0 K, in J/m²", "methods_and_checks": ["Single points, in VASP unless another code is named, on r²SCAN+rVV10 structures that the learned potential PET-MAD searched, at 0 K with static nuclei. One-shot HSE06 is HSE06's energy and levels on r²SCAN+rVV10's orbitals, without self-consistency. It hasn't been checked against measurements. A search with twice the effort, from another seed, found a lower form, by over 0.02 J/m², in 3 of 34 films with an ending or moved ions that keep their phase. The largest gain was 0.09 J/m², or 8% of their mean surface energy. The records give the forms so found, but a film with no such start may have missed as much."], "members": [{"member": "n = 1", "r²SCAN+rVV10": 0.827, "r²SCAN": 0.636, "PBEsol": 0.617, "LDA": 0.738, "one-shot HSE06": 0.588}, {"member": "n = 4", "r²SCAN+rVV10": -0.841, "r²SCAN": -0.91, "PBEsol": -0.83, "LDA": -1.081, "one-shot HSE06": -0.784}], "agreement": {"margin": 0.02, "all methods": {"on_each_member's_sign": {"agree": 2, "disagree": 0}, "on_each_pair's_order": {"agree": 1, "disagree": 0}}, "r²SCAN against r²SCAN+rVV10": {"on_each_member's_sign": {"agree": 2, "disagree": 0}, "on_each_pair's_order": {"agree": 1, "disagree": 0}, "mean_difference": -0.13, "mean_absolute_difference_as_percent_of_the_mean_size": 15.6, "mean_absolute_difference_in_changes_between_members_as_percent_of_their_mean_size": 7.3}, "PBEsol against r²SCAN+rVV10": {"on_each_member's_sign": {"agree": 2, "disagree": 0}, "on_each_pair's_order": {"agree": 1, "disagree": 0}, "mean_difference": -0.0995, "mean_absolute_difference_as_percent_of_the_mean_size": 13.2, "mean_absolute_difference_in_changes_between_members_as_percent_of_their_mean_size": 13.2}, "LDA against r²SCAN+rVV10": {"on_each_member's_sign": {"agree": 2, "disagree": 0}, "on_each_pair's_order": {"agree": 1, "disagree": 0}, "mean_difference": -0.164, "mean_absolute_difference_as_percent_of_the_mean_size": 19.7, "mean_absolute_difference_in_changes_between_members_as_percent_of_their_mean_size": 9.1}, "one-shot HSE06 against r²SCAN+rVV10": {"on_each_member's_sign": {"agree": 2, "disagree": 0}, "on_each_pair's_order": {"agree": 1, "disagree": 0}, "mean_difference": -0.091, "mean_absolute_difference_as_percent_of_the_mean_size": 17.7, "mean_absolute_difference_in_changes_between_members_as_percent_of_their_mean_size": 17.7}}}, {"quantity": "the film's energy over the compound's usual crystal, against free HF at 0 K, in meV per cation", "methods_and_checks": ["Single points, in VASP unless another code is named, on r²SCAN+rVV10 structures that the learned potential PET-MAD searched, at 0 K with static nuclei. One-shot HSE06 is HSE06's energy and levels on r²SCAN+rVV10's orbitals, without self-consistency. It hasn't been checked against measurements. A search with twice the effort, from another seed, found a lower form, by over 0.02 J/m², in 3 of 34 films with an ending or moved ions that keep their phase. The largest gain was 0.09 J/m², or 8% of their mean surface energy. The records give the forms so found, but a film with no such start may have missed as much."], "members": [{"member": "n = 1", "r²SCAN+rVV10": 255.1, "r²SCAN": 196.2, "PBEsol": 190.4, "LDA": 227.7, "one-shot HSE06": 181.3}, {"member": "n = 4", "r²SCAN+rVV10": -259.3, "r²SCAN": -280.8, "PBEsol": -255.9, "LDA": -333.3, "one-shot HSE06": -241.8}], "agreement": {"margin": 3.0, "all methods": {"on_each_member's_sign": {"agree": 2, "disagree": 0}, "on_each_pair's_order": {"agree": 1, "disagree": 0}}, "r²SCAN against r²SCAN+rVV10": {"on_each_member's_sign": {"agree": 2, "disagree": 0}, "on_each_pair's_order": {"agree": 1, "disagree": 0}, "mean_difference": -40.2, "mean_absolute_difference_as_percent_of_the_mean_size": 15.6, "mean_absolute_difference_in_changes_between_members_as_percent_of_their_mean_size": 7.3}, "PBEsol against r²SCAN+rVV10": {"on_each_member's_sign": {"agree": 2, "disagree": 0}, "on_each_pair's_order": {"agree": 1, "disagree": 0}, "mean_difference": -30.6, "mean_absolute_difference_as_percent_of_the_mean_size": 13.2, "mean_absolute_difference_in_changes_between_members_as_percent_of_their_mean_size": 13.2}, "LDA against r²SCAN+rVV10": {"on_each_member's_sign": {"agree": 2, "disagree": 0}, "on_each_pair's_order": {"agree": 1, "disagree": 0}, "mean_difference": -50.7, "mean_absolute_difference_as_percent_of_the_mean_size": 19.7, "mean_absolute_difference_in_changes_between_members_as_percent_of_their_mean_size": 9.1}, "one-shot HSE06 against r²SCAN+rVV10": {"on_each_member's_sign": {"agree": 2, "disagree": 0}, "on_each_pair's_order": {"agree": 1, "disagree": 0}, "mean_difference": -28.1, "mean_absolute_difference_as_percent_of_the_mean_size": 17.7, "mean_absolute_difference_in_changes_between_members_as_percent_of_their_mean_size": 17.7}}}, {"quantity": "the film's gap, in eV", "methods_and_checks": ["Single points, in VASP unless another code is named, on r²SCAN+rVV10 structures that the learned potential PET-MAD searched, at 0 K with static nuclei. One-shot HSE06 is HSE06's energy and levels on r²SCAN+rVV10's orbitals, without self-consistency. The crystals' ionisation energies in HSE06, one-shot or self-consistent, against 9 from photoemission on oxides and GaN: 7% off on average (our mark is 10%), and 3 are too large in size; the changes between them are 71% off (mark 50%), and 24 of 27 go the right way. This missed our marks. A search with twice the effort, from another seed, found a lower form, by over 0.02 J/m², in 3 of 34 films with an ending or moved ions that keep their phase. The largest gain was 0.09 J/m², or 8% of their mean surface energy. The records give the forms so found, but a film with no such start may have missed as much. With hydrogen on the faces, the levels depend on which of several nearly tied arrangements is lowest. In 33 of our first 94 watered films with several forms, those within 0.1 eV of each other differed by over 0.5 eV in the vacuum's step, and by up to 1.9 eV, or 30% of an ionisation energy. One-shot gaps are wider than self-consistent ones by 10% in TiO2, 32% in CeO2, and within 5% of them in our other compounds that had both."], "members": [{"member": "n = 1", "r²SCAN+rVV10": 4.29, "one-shot HSE06": 5.47}, {"member": "n = 4", "r²SCAN+rVV10": 4.25, "one-shot HSE06": 5.43}], "agreement": {"margin": 0.05, "one-shot HSE06 against r²SCAN+rVV10": {"on_each_member's_sign": {"agree": 2, "disagree": 0}, "on_each_pair's_order": {"agree": 0, "disagree": 0, "too_close_to_tell": 1}, "mean_difference": 1.18, "mean_absolute_difference_as_percent_of_the_mean_size": 27.6, "mean_absolute_difference_in_changes_between_members_as_percent_of_their_mean_size": null}}}, {"quantity": "the crystal's ionisation energy through the film's faces, as their mean, in eV", "methods_and_checks": ["Single points, in VASP unless another code is named, on r²SCAN+rVV10 structures that the learned potential PET-MAD searched, at 0 K with static nuclei. One-shot HSE06 is HSE06's energy and levels on r²SCAN+rVV10's orbitals, without self-consistency. The crystals' ionisation energies in HSE06, one-shot or self-consistent, against 9 from photoemission on oxides and GaN: 7% off on average (our mark is 10%), and 3 are too large in size; the changes between them are 71% off (mark 50%), and 24 of 27 go the right way. This missed our marks. A search with twice the effort, from another seed, found a lower form, by over 0.02 J/m², in 3 of 34 films with an ending or moved ions that keep their phase. The largest gain was 0.09 J/m², or 8% of their mean surface energy. The records give the forms so found, but a film with no such start may have missed as much. With hydrogen on the faces, the levels depend on which of several nearly tied arrangements is lowest. In 33 of our first 94 watered films with several forms, those within 0.1 eV of each other differed by over 0.5 eV in the vacuum's step, and by up to 1.9 eV, or 30% of an ionisation energy. One-shot gaps are wider than self-consistent ones by 10% in TiO2, 32% in CeO2, and within 5% of them in our other compounds that had both."], "members": [{"member": "n = 1", "r²SCAN+rVV10": 7.65, "one-shot HSE06": 8.38}, {"member": "n = 4", "r²SCAN+rVV10": 7.86, "one-shot HSE06": 8.59}], "agreement": {"margin": 0.05, "one-shot HSE06 against r²SCAN+rVV10": {"on_each_member's_sign": {"agree": 2, "disagree": 0}, "on_each_pair's_order": {"agree": 1, "disagree": 0}, "mean_difference": 0.73, "mean_absolute_difference_as_percent_of_the_mean_size": 9.4, "mean_absolute_difference_in_changes_between_members_as_percent_of_their_mean_size": 0.0}}}, {"quantity": "the energy of the change from the bare film, against free HF at 0 K, in eV for each (HF taken up)", "methods_and_checks": ["Single points, in VASP unless another code is named, on r²SCAN+rVV10 structures that the learned potential PET-MAD searched, at 0 K with static nuclei. One-shot HSE06 is HSE06's energy and levels on r²SCAN+rVV10's orbitals, without self-consistency. It hasn't been checked against measurements. A search with twice the effort, from another seed, found a lower form, by over 0.02 J/m², in 3 of 34 films with an ending or moved ions that keep their phase. The largest gain was 0.09 J/m², or 8% of their mean surface energy. The records give the forms so found, but a film with no such start may have missed as much."], "members": [{"member": "n = 1", "r²SCAN+rVV10": -2.273, "r²SCAN": -2.172, "PBEsol": -2.053, "LDA": -2.408, "one-shot HSE06": -2.019}, {"member": "n = 4", "r²SCAN+rVV10": -1.854, "r²SCAN": -1.735, "PBEsol": -1.629, "LDA": -2.004, "one-shot HSE06": -1.562}], "agreement": {"margin": 0.03, "all methods": {"on_each_member's_sign": {"agree": 2, "disagree": 0}, "on_each_pair's_order": {"agree": 1, "disagree": 0}}, "r²SCAN against r²SCAN+rVV10": {"on_each_member's_sign": {"agree": 2, "disagree": 0}, "on_each_pair's_order": {"agree": 1, "disagree": 0}, "mean_difference": 0.11, "mean_absolute_difference_as_percent_of_the_mean_size": 5.3, "mean_absolute_difference_in_changes_between_members_as_percent_of_their_mean_size": 4.3}, "PBEsol against r²SCAN+rVV10": {"on_each_member's_sign": {"agree": 2, "disagree": 0}, "on_each_pair's_order": {"agree": 1, "disagree": 0}, "mean_difference": 0.223, "mean_absolute_difference_as_percent_of_the_mean_size": 10.8, "mean_absolute_difference_in_changes_between_members_as_percent_of_their_mean_size": 1.2}, "LDA against r²SCAN+rVV10": {"on_each_member's_sign": {"agree": 2, "disagree": 0}, "on_each_pair's_order": {"agree": 1, "disagree": 0}, "mean_difference": -0.142, "mean_absolute_difference_as_percent_of_the_mean_size": 6.9, "mean_absolute_difference_in_changes_between_members_as_percent_of_their_mean_size": 3.6}, "one-shot HSE06 against r²SCAN+rVV10": {"on_each_member's_sign": {"agree": 2, "disagree": 0}, "on_each_pair's_order": {"agree": 1, "disagree": 0}, "mean_difference": 0.273, "mean_absolute_difference_as_percent_of_the_mean_size": 13.2, "mean_absolute_difference_in_changes_between_members_as_percent_of_their_mean_size": 9.1}}}, {"quantity": "the mean surface stress, in N/m", "methods_and_checks": ["Single points, in VASP unless another code is named, on r²SCAN+rVV10 structures that the learned potential PET-MAD searched, at 0 K with static nuclei. One-shot HSE06 is HSE06's energy and levels on r²SCAN+rVV10's orbitals, without self-consistency. It hasn't been checked against measurements. A search with twice the effort, from another seed, found a lower form, by over 0.02 J/m², in 3 of 34 films with an ending or moved ions that keep their phase. The largest gain was 0.09 J/m², or 8% of their mean surface energy. The records give the forms so found, but a film with no such start may have missed as much."], "members": [{"member": "n = 1", "r²SCAN+rVV10": 2.6}, {"member": "n = 4", "r²SCAN+rVV10": -0.75}]}]}